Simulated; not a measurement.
{"formula": "MgPd7Si2", "space_group": "I4/mmm", "property": "orbital make-up of the electronic states", "method": {"name": "r²SCAN, with Löwdin's projections of the states", "program": "our DFT code", "known_error": "In our tests on 61 crystals, our DFT code and VASP agreed within 0.05 eV on a centre and 1 point on a share nine times in ten, but another choice of orbitals often changes a share by 10 to 60% of itself, and typically moves a centre by 0.1 eV, or by 0.3 for an early metal's d and 0.7 for a metal's p."}, "notes": ["Our DFT code projects the states on free atoms' orbitals, made orthogonal by Löwdin's method, and our own script averages over energy, so counts and shares are approximate.", "A shell's centre is the mean energy of the middle 80% of its filled states, over all its element's atoms, and its marks are the means around their 10% and 90% points. Its count includes its share of the bonds, so a formally empty shell has one too.", "Energies are from the Fermi level, and states are counted down to −12 eV, or −17 for Si 3p. A shell may have gaps between its marks, so its centre is a mean and needn't be a level. Weight in a distant band can pull a mark far out, and the centre too.", "Densities of states are of both spins, and are converged to about 5%, except beside narrow peaks and in dips. Those at the Fermi level are averaged over about 0.1 eV, so beside a steep edge they take in its tail.", "The rest of the states lies in shells that aren't named, such as most elements' outer s, or in no orbital, as between the atoms. Most metals' empty p shells aren't projected on, so their neighbours' counts and shares take in part of that weight."], "structure": {"cell": {"a": 3.963, "c": 19.414}, "sites": [["Mg", "2a", 0, 0, 0], ["Pd", "2b", 0, 0, 0.5], ["Pd", "4d", 0, 0.5, 0.25], ["Pd", "8g", 0, 0.5, 0.1038], ["Si", "4e", 0, 0, 0.327]], "relaxed_in": "r²SCAN", "starting_structure": "a calculated one from the Alexandria database"}, "values": {"filled_shells": {"Pd 4d": {"electrons_per_atom": 9.4, "centre_eV": -3.27, "lower_mark_eV": -5.4, "upper_mark_eV": -1.4}, "Si 3p": {"electrons_per_atom": 2.7, "centre_eV": -4.54, "lower_mark_eV": -6.3, "upper_mark_eV": -1.0}}, "states_at_the_fermi_level_per_eV_per_atom": 0.24, "mean_states_per_eV_per_atom_in_ranges_from_the_fermi_level": {"−1.5 to 0 eV": 0.57, "−0.3 to 0 eV": 0.26, "0 to 0.3 eV": 0.25, "0 to 1.5 eV": 0.31}, "shares_at_the_fermi_level_percent": {"Pd 4d": 41, "Si 3p": 22, "the rest": 37}, "states_at_the_fermi_level_per_eV_per_atom_of_its_element": {"Pd 4d": 0.14, "Si 3p": 0.26}}, "ground_state": {"method": "r²SCAN", "program": "our DFT code", "energy_above_hull_meV_per_atom": 14, "magnetic_order": "none"}, "notes_on_the_results": {"notes": ["Within 1.5 eV of the Fermi level the density of states, per eV and atom and averaged over about 0.1 eV, is highest (1.16) at the lower end of that range. Within 1.5 eV of the Fermi level it is lowest (0.23) at −0.30 eV."]}, "run_times": {"this_property": ["Our DFT code, r²SCAN single point with density of states (10 atoms, 9×9×9 k-mesh, 17×17×17 k-mesh for the density of states): 24 s on 16 vCPUs (AMD EPYC)."]}}